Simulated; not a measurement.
{"formula": "Hf2Rh2Au", "space_group": "P4/mbm", "property": "electric field gradients and quadrupole couplings", "method": {"name": "r²SCAN", "program": "dft", "known_error": "These runs use's own PAW data, which differ from the ground state's."}, "notes": ["The gradients are for atoms at rest. Vzz is the tensor's principal value of largest size. A coupling is the size of eQVzz/h, for the isotope's tabulated quadrupole moment Q (Stone, IAEA, INDC(NDS)-0833, 2021).", "Spin–orbit coupling is left out, which can move the gradients at and beside Hf and Au. In our tests it moved some heavy elements' by next to nothing, and Bi's in Bi₂Se₃ by over half."], "caution": "Some of these results are doubtful; see the notes after them.", "structure": {"cell": {"a": 7.455, "c": 3.169}, "sites": [["Hf", "4g", 0.1644, 0.6644, 0], ["Rh", "4h", 0.3645, 0.8645, 0.5], ["Au", "2b", 0, 0, 0.5]], "relaxed_in": "r²SCAN", "starting_structure": "a calculated one from the Alexandria database"}, "values": {"sites": {"Hf": {"Vzz_1e21_V_per_m2": 15.9, "asymmetry": 0.39, "isotope": "177Hf", "quadrupole_coupling_size_MHz": 1295, "highest_NQR_line_MHz": 273}, "Rh": {"Vzz_1e21_V_per_m2": 8.91, "asymmetry": 0.38}, "Au": {"Vzz_1e21_V_per_m2": 34.4, "asymmetry": 0.0, "Vzz_axis": "along c (towards a neighbouring Au)", "isotope": "197Au", "quadrupole_coupling_size_MHz": 455, "highest_NQR_line_MHz": 227}}}, "ground_state": {"method": "r²SCAN", "program": "dft", "energy_above_hull_meV_per_atom": 75, "magnetic_order": "none"}, "notes_on_the_results": {"notes": ["By Löwdin's projections in the DFT code, Au's d orbitals hold 9.61 electrons, and dxy + dx²−y² − (dxz + dyz)/2 − dz² is −0.07, with z along the axis of Vzz. These counts move charge from anions to cations, so they compare only between sites with like neighbours, and to about 0.03 electron. A positive imbalance makes Vzz more positive, but uneven p orbitals, which aren't counted, often outweigh it.", "The gradient at Au is less sure than the known error says. Those of linear gold(I) were 11 to 38% too small, and those of square-planar gold(III) up to 1.9 mm/s off, most of all where the measured one is near zero.", "At Hf and Rh, a coarser mesh of k-points may change the gradient by up to a quarter, or by 0.04 × 10²¹ V/m² where it is small."]}, "run_times": {"this_property": ["r²SCAN single point with electric field gradients (10 atoms, 2,176 k-points): 91 s on 4 vCPUs (Intel Xeon).", "r²SCAN single point with electric field gradients on a coarser k-mesh as a check (10 atoms, 1,078 k-points): 93 s on 4 vCPUs (Intel Xeon).", "r²SCAN single point (10 atoms, 500 k-points): 52 s on 4 vCPUs (Intel Xeon).", "Together these used 16 vCPU-minutes."]}}